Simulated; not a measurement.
{"formula": "CaB3O3(OH)5·4H2O", "space_group": "P2_1/c", "property": "the elastic constants, and the bulk, shear and Young's moduli", "method": {"name": "small strains, starting from the crystal as relaxed in AM05", "program": "VASP 6.6.1", "run_in": "AM05", "as_run": ["VASP strained the relaxed crystal, in AM05."], "in_general": "The cell is strained slightly along each independent direction, its atoms are relaxed, and the elastic constants are read from the stresses, in the ground state's own method and magnetic order. The moduli are Hill's means for a dense polycrystal at 0 K. They say how a perfect crystal gives at first, and nothing of when it yields or breaks. Our DFT code, VASP or ABINIT gives the forces and stresses, and our own scripts fit the constants to them. Outside our DFT code they also relax the atoms, and they correct VASP's stress for its cutoff.", "caveats": ["The moduli of chains, molecules or separate atoms can depend strongly on how dispersion forces are treated. In our tests on seven such crystals, rVV10 multiplied r²SCAN's bulk modulus by 1.0 to 2.1, most in a noble gas and least in those with hydrogen bonds."]}, "notes": ["VASP strained the relaxed crystal, in AM05.", "The moduli of chains, molecules or separate atoms can depend strongly on how dispersion forces are treated. In our tests on seven such crystals, rVV10 multiplied r²SCAN's bulk modulus by 1.0 to 2.1, most in a noble gas and least in those with hydrogen bonds."], "values": {"bulk_modulus_in_GPa": 30, "shear_modulus_in_GPa": 20, "Young's_modulus_in_GPa": 48}, "structure": {"cell": {"a": 8.215, "b": 11.559, "c": 10.97, "beta": 113.45}, "sites": [["Ca", "4e", 0.1543, 0.141, 0.0183], ["H", "4e", 0.0439, 0.6968, 0.7936], ["H", "4e", 0.1821, 0.718, 0.0224], ["H", "4e", 0.1981, 0.056, 0.4179], ["H", "4e", 0.1783, 0.1013, 0.5911], ["H", "4e", 0.2898, 0.1004, 0.2876], ["H", "4e", 0.3285, 0.6079, 0.6459], ["H", "4e", 0.3448, 0.5881, 0.8466], ["H", "4e", 0.3653, 0.1434, 0.5919], ["H", "4e", 0.2795, 0.1019, 0.8237], ["H", "4e", 0.3698, 0.7231, 0.8367], ["H", "4e", 0.3478, 0.2341, 0.3028], ["H", "4e", 0.4411, 0.6394, 0.1884], ["H", "4e", 0.5174, 0.6142, 0.5757], ["B", "4e", 0.0149, 0.5245, 0.7456], ["B", "4e", 0.1845, 0.6198, 0.4375], ["B", "4e", 0.2322, 0.5871, 0.228], ["O", "4e", 0.013, 0.6475, 0.7139], ["O", "4e", 0.0404, 0.5349, 0.3829], ["O", "4e", 0.1125, 0.003, 0.6905], ["O", "4e", 0.1, 0.7259, 0.4587], ["O", "4e", 0.1945, 0.4888, 0.8383], ["O", "4e", 0.2314, 0.1498, 0.5414], ["O", "4e", 0.2721, 0.6444, 0.345], ["O", "4e", 0.3126, 0.6144, 0.1431], ["O", "4e", 0.3217, 0.5723, 0.5616], ["O", "4e", 0.3475, 0.1626, 0.2504], ["O", "4e", 0.359, 0.1486, 0.899], ["O", "4e", 0.4205, 0.6472, 0.8261]], "relaxed_in": "AM05", "starting_structure": "one from the Crystallography Open Database (Clark, Acta Crystallographica, 1959, doi:10.1107/S0365110X59000457), to which we added H by geometry"}, "notes_on_the_results": {"notes": ["Elastic constants in GPa (atoms relaxed under strains of about 1%, x along a and y in the plane of a and b): C₁₁ = 67.7, C₁₂ = 15.7, C₁₃ = 16.2, C₂₂ = 54.4, C₂₃ = 19.6, C₃₃ = 49.8, C₄₄ = 23.9, C₅₅ = 17.0, C₆₆ = 19.5, C₁₅ = 3.7, C₂₅ = −0.9, C₃₅ = −3.4, C₄₆ = −1.5.", "A polycrystal, by Hill's mean: bulk modulus 30.4 GPa, shear modulus 19.6 GPa, Young's modulus 48.5 GPa, Poisson's ratio 0.23."]}, "run_times": {"this_calculation": ["The learned potential PET-OMat, finite-difference Hessian to precondition DFT's relaxation, 9 runs (116 atoms): 50 s to 2.0 min each on 4 vCPUs (AMD EPYC), summing to 14 min.", "VASP, AM05 relaxation in a fixed cell for the elastic constants, 9 runs (116 atoms, 24 k-points): from 32 min (2 steps) to 2.1 h (7 steps) on 32 vCPUs, summing to 12 h.", "Together these used 383 vCPU-hours."]}}